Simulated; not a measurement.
{"formula": "C24H38N2O4", "space_group": "P-1", "property": "electric field gradients and quadrupole couplings", "method": {"name": "r²SCAN+rVV10", "program": "dft", "known_error": "In our tests on 74 crystals, 83 quadrupole couplings of various elements lay typically 10% from the measured ones, and within 25% four times in five, though small ones can be far off."}, "notes": ["The gradients are for atoms at rest. Vzz is the tensor's principal value of largest size. A coupling is the size of eQVzz/h, for the isotope's tabulated quadrupole moment Q (Stone, IAEA, INDC(NDS)-0833, 2021). A site's number counts its element's sites in the structure's order.", "Our tests had no ²H, and no ¹⁴N in a molecule. Where water or a CH₃, NH₃ or NH₄ group turns, a measured coupling is an average, and can be far smaller.", "The remaining notes are on the crystal's structure and ground state.", "In a crystal of molecules, the gap in r²SCAN+rVV10 was typically 35 to 45% narrower than by G₀W₀ in our tests."], "caution": "Some of these results are doubtful; see the notes after them.", "values": {"sites": {"C1": {"Vzz_1e21_V_per_m2": 2.91, "asymmetry": 0.08}, "C2": {"Vzz_1e21_V_per_m2": 3.09, "asymmetry": 0.2}, "C3": {"Vzz_1e21_V_per_m2": 2.82, "asymmetry": 0.3}, "C4": {"Vzz_1e21_V_per_m2": 0.56, "asymmetry": 0.28}, "C5": {"Vzz_1e21_V_per_m2": 0.77, "asymmetry": 0.39}, "C6": {"Vzz_1e21_V_per_m2": 2.82, "asymmetry": 0.26}, "C7": {"Vzz_1e21_V_per_m2": 0.93, "asymmetry": 0.44}, "C8": {"Vzz_1e21_V_per_m2": 3.17, "asymmetry": 0.17}, "C9": {"Vzz_1e21_V_per_m2": 3.41, "asymmetry": 0.34}, "C10": {"Vzz_1e21_V_per_m2": 3.63, "asymmetry": 0.18}, "C11": {"Vzz_1e21_V_per_m2": 0.65, "asymmetry": 0.07}, "C12": {"Vzz_1e21_V_per_m2": 3.17, "asymmetry": 0.1}, "H1": {"Vzz_1e21_V_per_m2": 2.88, "asymmetry": 0.04, "isotope": "2H", "quadrupole_coupling_size_MHz": 0.199, "highest_NQR_line_MHz": 0.151}, "H2": {"Vzz_1e21_V_per_m2": 2.82, "asymmetry": 0.03, "isotope": "2H", "quadrupole_coupling_size_MHz": 0.195, "highest_NQR_line_MHz": 0.148}, "H3": {"Vzz_1e21_V_per_m2": 2.79, "asymmetry": 0.03, "isotope": "2H", "quadrupole_coupling_size_MHz": 0.193, "highest_NQR_line_MHz": 0.146}, "H4": {"Vzz_1e21_V_per_m2": 2.81, "asymmetry": 0.03, "isotope": "2H", "quadrupole_coupling_size_MHz": 0.194, "highest_NQR_line_MHz": 0.148}, "H5": {"Vzz_1e21_V_per_m2": 2.73, "asymmetry": 0.03, "isotope": "2H", "quadrupole_coupling_size_MHz": 0.189, "highest_NQR_line_MHz": 0.143}, "H6": {"Vzz_1e21_V_per_m2": 2.76, "asymmetry": 0.04, "isotope": "2H", "quadrupole_coupling_size_MHz": 0.19, "highest_NQR_line_MHz": 0.145}, "H7": {"Vzz_1e21_V_per_m2": 2.75, "asymmetry": 0.03, "isotope": "2H", "quadrupole_coupling_size_MHz": 0.19, "highest_NQR_line_MHz": 0.144}, "H8": {"Vzz_1e21_V_per_m2": 2.89, "asymmetry": 0.07, "isotope": "2H", "quadrupole_coupling_size_MHz": 0.199, "highest_NQR_line_MHz": 0.153}, "H9": {"Vzz_1e21_V_per_m2": 2.82, "asymmetry": 0.03, "isotope": "2H", "quadrupole_coupling_size_MHz": 0.195, "highest_NQR_line_MHz": 0.148}, "H10": {"Vzz_1e21_V_per_m2": 2.77, "asymmetry": 0.05, "isotope": "2H", "quadrupole_coupling_size_MHz": 0.191, "highest_NQR_line_MHz": 0.146}, "H11": {"Vzz_1e21_V_per_m2": 2.76, "asymmetry": 0.03, "isotope": "2H", "quadrupole_coupling_size_MHz": 0.191, "highest_NQR_line_MHz": 0.145}, "H12": {"Vzz_1e21_V_per_m2": 2.5, "asymmetry": 0.06, "isotope": "2H", "quadrupole_coupling_size_MHz": 0.173, "highest_NQR_line_MHz": 0.132}, "H13": {"Vzz_1e21_V_per_m2": 2.8, "asymmetry": 0.03, "isotope": "2H", "quadrupole_coupling_size_MHz": 0.194, "highest_NQR_line_MHz": 0.147}, "H14": {"Vzz_1e21_V_per_m2": 2.74, "asymmetry": 0.04, "isotope": "2H", "quadrupole_coupling_size_MHz": 0.189, "highest_NQR_line_MHz": 0.144}, "H15": {"Vzz_1e21_V_per_m2": 2.88, "asymmetry": 0.03, "isotope": "2H", "quadrupole_coupling_size_MHz": 0.199, "highest_NQR_line_MHz": 0.151}, "H16": {"Vzz_1e21_V_per_m2": 2.33, "asymmetry": 0.1, "isotope": "2H", "quadrupole_coupling_size_MHz": 0.161, "highest_NQR_line_MHz": 0.125}, "H17": {"Vzz_1e21_V_per_m2": 2.67, "asymmetry": 0.05, "isotope": "2H", "quadrupole_coupling_size_MHz": 0.184, "highest_NQR_line_MHz": 0.141}, "H18": {"Vzz_1e21_V_per_m2": 1.74, "asymmetry": 0.08, "isotope": "2H", "quadrupole_coupling_size_MHz": 0.12, "highest_NQR_line_MHz": 0.092}, "H19": {"Vzz_1e21_V_per_m2": 2.77, "asymmetry": 0.03, "isotope": "2H", "quadrupole_coupling_size_MHz": 0.192, "highest_NQR_line_MHz": 0.145}, "O1": {"Vzz_1e21_V_per_m2": -11.8, "asymmetry": 0.58, "isotope": "17O", "quadrupole_coupling_size_MHz": 7.33, "highest_NQR_line_MHz": 2.08}, "O2": {"Vzz_1e21_V_per_m2": -13.9, "asymmetry": 0.44, "isotope": "17O", "quadrupole_coupling_size_MHz": 8.58, "highest_NQR_line_MHz": 2.49}, "N": {"Vzz_1e21_V_per_m2": 3.16, "asymmetry": 0.95, "Vzz_axis": "at 89° to the line to its nearest atom, an H", "isotope": "14N", "quadrupole_coupling_size_MHz": 1.56, "highest_NQR_line_MHz": 1.54}}}, "structure": {"cell": {"a": 7.524, "b": 8.455, "c": 9.784, "alpha": 68.99, "beta": 85.61, "gamma": 74.7}, "sites": [["C", "2i", 0.0239, 0.0616, 0.4341], ["C", "2i", 0.0892, 0.879, 0.6919], ["C", "2i", 0.1836, 0.1197, 0.4344], ["C", "2i", 0.1733, 0.4463, 0.6883], ["C", "2i", 0.1654, 0.2969, 0.9612], ["C", "2i", 0.2417, 0.9405, 0.6904], ["C", "2i", 0.2306, 0.7836, 0.252], ["C", "2i", 0.2877, 0.0633, 0.5598], ["C", "2i", 0.2679, 0.3989, 0.8345], ["C", "2i", 0.3605, 0.8781, 0.8259], ["C", "2i", 0.3999, 0.4683, 0.3006], ["C", "2i", 0.4161, 0.6493, 0.2837], ["H", "2i", 0.0545, 0.7854, 0.7925], ["H", "2i", 0.0294, 0.5149, 0.6928], ["H", "2i", 0.0246, 0.3745, 0.9631], ["H", "2i", 0.1397, 0.75, 0.3445], ["H", "2i", 0.1764, 0.3287, 0.6646], ["H", "2i", 0.158, 0.1749, 0.9493], ["H", "2i", 0.1656, 0.7865, 0.1547], ["H", "2i", 0.2235, 0.2081, 0.3328], ["H", "2i", 0.235, 0.5335, 0.5979], ["H", "2i", 0.2354, 0.2623, 0.0655], ["H", "2i", 0.2473, 0.9137, 0.234], ["H", "2i", 0.2801, 0.5168, 0.8514], ["H", "2i", 0.3003, 0.4308, 0.3853], ["H", "2i", 0.3512, 0.4694, 0.1977], ["H", "2i", 0.4096, 0.108, 0.5613], ["H", "2i", 0.455, 0.1633, 0.8456], ["H", "2i", 0.478, 0.6464, 0.3825], ["H", "2i", 0.4722, 0.7276, 0.0625], ["H", "2i", 0.4698, 0.6316, 0.6683], ["O", "2i", 0.3431, 0.7408, 0.9282], ["O", "2i", 0.4713, 0.9658, 0.8281], ["N", "2i", 0.4606, 0.2874, 0.84]], "relaxed_in": "r²SCAN+rVV10", "starting_structure": "a measured one from the Crystallography Open Database"}, "ground_state": {"method": "r²SCAN+rVV10", "program": "dft", "energy_above_hull_meV_per_atom": 86, "magnetic_order": "none"}, "notes_on_the_results": {"notes": ["By Löwdin's projections, N's p orbital along the axis of Vzz holds 1.20 electrons, and the two across it 1.38 each on average. These counts move charge from anions to cations, so they compare only between sites with like neighbours, and to about 0.03 electron. In our tests an imbalance of under 0.2 electron followed the gradient poorly.", "Where the asymmetry is near 1, Vzz's sign and axis say little.", "The remaining notes are on the crystal's structure and ground state.", "Its volume ends 8% smaller than in the measured structure from which it began. The calculation leaves out thermal and zero-point expansion."]}, "run_times": {"this_property": ["r²SCAN+rVV10 single point with electric field gradients (68 atoms, 80 k-points): 31 s on 16 vCPUs (Intel Xeon).", "r²SCAN+rVV10 single point (68 atoms, 80 k-points): 22 s on 16 vCPUs (AMD EPYC).", "Together these used 14 vCPU-minutes."]}}